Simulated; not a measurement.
{"material": "monolayer TiS₃ on Fe(110)", "family": "contacts to monolayer semiconductors", "design": {"channel": "TiS3", "contact": "Fe", "face": null}, "system": "monolayer TiS₃ on Fe(110)", "channel": "TiS₃", "contact": "Fe", "contact_structure": "bcc", "contact_face": "(110)", "method": "One unstrained sheet on a slab of the contact, relaxed in r²SCAN+rVV10 by our DFT code, with 0.1 eV of Gaussian smearing, from a structure that the learned potential PET-MAD had chosen and relaxed. The free sheet's HSE06 band edges, with spin–orbit shifts from r²SCAN in VASP, are placed by the electrostatic potential at the sheet's innermost atoms. The values are the cells' weighted mean.", "check_against_measurements": {"summary": "Against published spectra of 18 monolayers on clean conductors (such as those of Bruix et al.), hole barriers were 0.20 eV off (root mean square, and 0.64 at worst), and the change from one channel to another 0.13 eV off, while three monolayer transistors' electron barriers (Xing et al. and Liu et al.) were 0.16 to 0.63 eV under the calculated ones. The change from one contact to another is much less sure: in those spectra it was 0.23 eV off, no better than predicting no change (0.20), and in devices, mostly of thicker flakes that were calculated as one sheet, it was 0.34 eV off against 0.42, a gain that rests on one laboratory's series, with only 5 of 14 large calculated changes measured at half their size or more. One more measured contact gave no result, as its relaxation didn't settle. A later comparison, with one spectrum each of MoSSe, WSSe, PtTe₂, phosphorene, arsenene and PbI₂ (such as that of Sakano et al.), was worse: their hole barriers were 0.38 eV off (0.73 for phosphorene), and a change of channel 0.41 eV, against 0.73 for predicting none. Beyond those, only the dichalcogenides of Mo and W, PtSe₂, InSe and GaSe were compared. The other properties, the metallic compounds and most of the other contacts weren't.", "properties": {"electron barrier": {"bar": "missed, with an error of 0.23 eV in a change of contact in spectra, against 0.20 for predicting no change, though it met the bar in devices and, over all the spectra, for a change of channel", "least_change_taken_as_resolved": "0.45 eV"}, "hole barrier": {"bar": "missed, with an error of 0.23 eV in a change of contact in spectra, against 0.20 for predicting no change, though it met the bar in devices and, over all the spectra, for a change of channel", "least_change_taken_as_resolved": "0.45 eV"}}, "failed": {"a barrier's change between two contacts, against spectra": "an error in a change of 0.23 eV, against a bar of 0.40 and 0.20 for predicting no change, though it beat that against devices"}}, "limits": "This is an ideal, clean and static contact to an undoped sheet, unlike a metal that is evaporated straight onto one. The free sheet's edges are moved rigidly, which leaves out the contact's screening of the gap and the mixing of their states. Barriers read from transistors can be far lower. Only pure Fe, Co and Ni have spin, and no charge density wave is looked for, though a contact's free top layer can relax into one. The sheet can shift one thin slab's work function by up to about 0.3 eV.", "caution": "Some of these results are doubtful; see the notes after them.", "definitions": "The electron barrier is the sheet's conduction edge less the Fermi level, and the hole barrier the Fermi level less its valence edge. The spacing is between the two facing planes of atoms. The work of separation parts the two without letting either relax.", "free_sheet": {"structure": "ZrSe₃ type", "lattice_A": [3.401, 5.006], "ionisation_energy_eV": 5.817, "electron_affinity_eV": 4.702}, "values": {"electron_barrier_eV": 0.074, "hole_barrier_eV": 1.041, "work_function_of_slab_underside_eV": 5.058, "vacuum_level_change_on_adding_sheet_eV": -0.135, "rigid_work_of_separation_J_per_m2": 2.86, "spacing_between_outer_planes_A": 1.946}, "cells": [{"contact_thickness": "5 planes", "contact_strains": [0.0116, -0.028], "area_A2": 34.05, "weight": 0.5, "values": {"electron_barrier_eV": 0.073, "hole_barrier_eV": 1.042, "work_function_of_slab_underside_eV": 5.059, "vacuum_level_change_on_adding_sheet_eV": -0.137, "rigid_work_of_separation_J_per_m2": 2.857, "spacing_between_outer_planes_A": 1.941}, "largest_force_eV_per_A": 0.02, "structure_from_learned_potential": {"cell_A": [[0.0, 5.006, 0.0], [-6.802, 0.0, 0.0], [0.0, 0.0, 28.674]], "symbols": ["Ti", "Ti", "S", "S", "S", "S", "S", "S", "Ti", "Ti", "S", "S", "S", "S", "S", "S", "Fe", "Fe", "Fe", "Fe", "Fe", "Fe", "Fe", "Fe", "Fe", "Fe", "Fe", "Fe", "Fe", "Fe", "Fe", "Fe", "Fe", "Fe", "Fe", "Fe", "Fe", "Fe", "Fe", "Fe", "Fe", "Fe", "Fe", "Fe", "Fe", "Fe"], "positions_A": [[-7.729, 2.43, 20.193], [-6.043, 4.921, 17.509], [-7.732, 3.578, 15.958], [-6.027, 3.448, 21.669], [-7.677, 6.059, 15.959], [-6.024, 6.414, 21.671], [-7.743, 4.922, 19.251], [-6.039, 2.431, 18.415], [-4.326, 2.43, 20.186], [-2.621, 4.938, 17.471], [-4.346, 3.763, 16.07], [-2.631, 3.447, 21.674], [-4.336, 6.223, 16.085], [-2.628, 6.413, 21.673], [-4.32, 4.942, 19.246], [-2.614, 2.432, 18.401], [-0.306, -0.228, 14.288], [-0.328, 2.276, 14.272], [-2.562, 1.13, 14.374], [-4.668, -0.018, 14.359], [-2.563, 3.66, 14.357], [-4.652, 2.475, 14.386], [-5.668, 4.172, 12.487], [-5.668, 1.669, 12.487], [-1.134, 0.834, 12.487], [-3.401, 0.0, 12.487], [-1.134, 3.337, 12.487], [-3.401, 2.503, 12.487], [-4.535, 3.337, 10.609], [-4.535, 0.834, 10.609], [-6.802, 0.0, 10.609], [-2.267, 4.172, 10.609], [-6.802, 2.503, 10.609], [-2.267, 1.669, 10.609], [-3.401, 2.503, 8.751], [-3.401, 0.0, 8.751], [-5.668, 4.172, 8.751], [-1.134, 3.337, 8.751], [-5.668, 1.669, 8.751], [-1.134, 0.834, 8.751], [-2.267, 1.669, 7.0], [-2.267, 4.172, 7.0], [-4.535, 3.337, 7.0], [0.0, 2.503, 7.0], [-4.535, 0.834, 7.0], [0.0, 0.0, 7.0]]}, "structure_after_dft": {"cell_A": [[0.0, 5.006, 0.0], [-6.802, 0.0, 0.0], [0.0, 0.0, 28.674]], "symbols": ["Ti", "Ti", "S", "S", "S", "S", "S", "S", "Ti", "Ti", "S", "S", "S", "S", "S", "S", "Fe", "Fe", "Fe", "Fe", "Fe", "Fe", "Fe", "Fe", "Fe", "Fe", "Fe", "Fe", "Fe", "Fe", "Fe", "Fe", "Fe", "Fe", "Fe", "Fe", "Fe", "Fe", "Fe", "Fe", "Fe", "Fe", "Fe", "Fe", "Fe", "Fe"], "positions_A": [[-7.365, 2.918, 20.572], [-5.663, 5.418, 17.869], [-7.381, 4.058, 16.443], [-5.664, 3.936, 22.065], [-7.357, 6.566, 16.408], [-5.664, 6.903, 22.066], [-7.365, 5.415, 19.633], [-5.664, 2.915, 18.803], [-3.963, 2.914, 20.572], [-2.264, 5.419, 17.865], [-3.967, 4.264, 16.413], [-2.265, 3.936, 22.066], [-3.947, 6.774, 16.45], [-2.261, 6.904, 22.069], [-3.963, 5.423, 19.634], [-2.262, 2.916, 18.808], [-0.005, 0.058, 14.481], [-0.022, 2.56, 14.426], [-2.272, 1.67, 14.553], [-4.522, 0.782, 14.479], [-2.258, 4.176, 14.558], [-4.505, 3.285, 14.425], [-5.668, 4.172, 12.459], [-5.668, 1.669, 12.459], [-1.134, 0.834, 12.459], [-3.401, 0.0, 12.459], [-1.134, 3.337, 12.459], [-3.401, 2.503, 12.459], [-4.535, 3.337, 10.431], [-4.535, 0.834, 10.431], [-6.802, 0.0, 10.431], [-2.267, 4.172, 10.431], [-6.802, 2.503, 10.431], [-2.267, 1.669, 10.431], [-3.401, 2.503, 8.399], [-3.401, 0.0, 8.399], [-5.668, 4.172, 8.399], [-1.134, 3.337, 8.399], [-5.668, 1.669, 8.399], [-1.134, 0.834, 8.399], [-2.267, 1.669, 6.39], [-2.267, 4.172, 6.39], [-4.535, 3.337, 6.39], [0.0, 2.503, 6.39], [-4.535, 0.834, 6.39], [0.0, 0.0, 6.39]]}}, {"contact_thickness": "6 planes", "contact_strains": [0.0116, -0.028], "area_A2": 34.05, "weight": 0.5, "values": {"electron_barrier_eV": 0.075, "hole_barrier_eV": 1.04, "work_function_of_slab_underside_eV": 5.058, "vacuum_level_change_on_adding_sheet_eV": -0.132, "rigid_work_of_separation_J_per_m2": 2.863, "spacing_between_outer_planes_A": 1.951}, "largest_force_eV_per_A": 0.035, "structure_from_learned_potential": {"cell_A": [[0.0, 5.006, 0.0], [-6.802, 0.0, 0.0], [0.0, 0.0, 30.505]], "symbols": ["Ti", "Ti", "S", "S", "S", "S", "S", "S", "Ti", "Ti", "S", "S", "S", "S", "S", "S", "Fe", "Fe", "Fe", "Fe", "Fe", "Fe", "Fe", "Fe", "Fe", "Fe", "Fe", "Fe", "Fe", "Fe", "Fe", "Fe", "Fe", "Fe", "Fe", "Fe", "Fe", "Fe", "Fe", "Fe", "Fe", "Fe", "Fe", "Fe", "Fe", "Fe", "Fe", "Fe", "Fe", "Fe", "Fe", "Fe"], "positions_A": [[-9.978, 4.092, 22.024], [-8.288, 6.579, 19.341], [-9.984, 5.239, 17.794], [-8.277, 5.11, 23.5], [-9.929, 7.718, 17.795], [-8.274, 8.076, 23.502], [-9.988, 6.581, 21.082], [-8.286, 4.09, 20.244], [-6.575, 4.092, 22.017], [-4.865, 6.593, 19.302], [-6.591, 5.417, 17.898], [-4.88, 5.108, 23.506], [-6.578, 7.882, 17.909], [-4.878, 8.075, 23.504], [-6.567, 6.601, 21.076], [-4.863, 4.092, 20.234], [-0.12, -0.874, 16.217], [-0.135, 1.637, 16.195], [-2.574, 1.434, 16.124], [-4.832, 0.313, 16.209], [-2.599, 3.938, 16.11], [-4.834, 2.787, 16.231], [-5.668, 4.172, 14.32], [-5.668, 1.669, 14.32], [-1.134, 0.834, 14.32], [-3.401, 0.0, 14.32], [-1.134, 3.337, 14.32], [-3.401, 2.503, 14.32], [-4.535, 3.337, 12.456], [-4.535, 0.834, 12.456], [-6.802, 0.0, 12.456], [-2.267, 4.172, 12.456], [-6.802, 2.503, 12.456], [-2.267, 1.669, 12.456], [-3.401, 2.503, 10.604], [-3.401, 0.0, 10.604], [-5.668, 4.172, 10.604], [-1.134, 3.337, 10.604], [-5.668, 1.669, 10.604], [-1.134, 0.834, 10.604], [-2.267, 1.669, 8.752], [-2.267, 4.172, 8.752], [-4.535, 3.337, 8.752], [0.0, 2.503, 8.752], [-4.535, 0.834, 8.752], [0.0, 0.0, 8.752], [-1.134, 0.834, 7.0], [-1.134, 3.337, 7.0], [-3.401, 2.503, 7.0], [-5.668, 1.669, 7.0], [-3.401, 0.0, 7.0], [-5.668, 4.172, 7.0]]}, "structure_after_dft": {"cell_A": [[0.0, 5.006, 0.0], [-6.802, 0.0, 0.0], [0.0, 0.0, 30.505]], "symbols": ["Ti", "Ti", "S", "S", "S", "S", "S", "S", "Ti", "Ti", "S", "S", "S", "S", "S", "S", "Fe", "Fe", "Fe", "Fe", "Fe", "Fe", "Fe", "Fe", "Fe", "Fe", "Fe", "Fe", "Fe", "Fe", "Fe", "Fe", "Fe", "Fe", "Fe", "Fe", "Fe", "Fe", "Fe", "Fe", "Fe", "Fe", "Fe", "Fe", "Fe", "Fe", "Fe", "Fe", "Fe", "Fe", "Fe", "Fe"], "positions_A": [[-9.636, 4.584, 22.509], [-7.936, 7.082, 19.809], [-9.645, 5.731, 18.386], [-7.935, 5.604, 24.0], [-9.632, 8.239, 18.343], [-7.935, 8.572, 24.005], [-9.637, 7.08, 21.571], [-7.935, 4.58, 20.742], [-6.234, 4.58, 22.508], [-4.533, 7.082, 19.798], [-6.236, 5.927, 18.35], [-4.536, 5.603, 24.002], [-6.22, 8.435, 18.393], [-4.533, 8.572, 24.006], [-6.234, 7.087, 21.57], [-4.532, 4.581, 20.744], [0.033, -0.049, 16.355], [0.016, 2.455, 16.41], [-2.276, 1.728, 16.411], [-4.524, 0.84, 16.484], [-2.289, 4.233, 16.358], [-4.538, 3.339, 16.486], [-5.668, 4.172, 14.385], [-5.668, 1.669, 14.385], [-1.134, 0.834, 14.385], [-3.401, 0.0, 14.385], [-1.134, 3.337, 14.385], [-3.401, 2.503, 14.385], [-4.535, 3.337, 12.352], [-4.535, 0.834, 12.352], [-6.802, 0.0, 12.352], [-2.267, 4.172, 12.352], [-6.802, 2.503, 12.352], [-2.267, 1.669, 12.352], [-3.401, 2.503, 10.316], [-3.401, 0.0, 10.316], [-5.668, 4.172, 10.316], [-1.134, 3.337, 10.316], [-5.668, 1.669, 10.316], [-1.134, 0.834, 10.316], [-2.267, 1.669, 8.284], [-2.267, 4.172, 8.284], [-4.535, 3.337, 8.284], [0.0, 2.503, 8.284], [-4.535, 0.834, 8.284], [0.0, 0.0, 8.284], [-1.134, 0.834, 6.271], [-1.134, 3.337, 6.271], [-3.401, 2.503, 6.271], [-5.668, 1.669, 6.271], [-3.401, 0.0, 6.271], [-5.668, 4.172, 6.271]]}}], "notes_on_the_results": {"notes": ["in the slab's own method the sheet's conduction edge lies at −0.30 eV from the Fermi level, so with 0.1 eV of smearing electrons enter that band and hold the Fermi level there; the electron barrier uses HSE06's edge with its spin–orbit shift, which lies at +0.37 eV from that one", "a bond in the sheet has changed by over 10%, so the barriers only say where the free sheet's edges would lie"]}, "run_times": ["starting structure from the learned potential PET-MAD, 2 runs (46 to 52 atoms): 67 to 92 s each on 16 vCPUs (AMD EPYC).", "r²SCAN+rVV10 relaxation in our DFT code (46 atoms): 2,861 s on 16 vCPUs (Intel Xeon).", "r²SCAN+rVV10 single point in our DFT code, 2 runs (46 to 52 atoms): 276 to 544 s each on 60 vCPUs (AMD EPYC).", "r²SCAN+rVV10 single points on the whole and its two parts in our DFT code (46 atoms): 377 s on 16 vCPUs (AMD EPYC).", "r²SCAN+rVV10 relaxation in our DFT code (52 atoms): 916 s on 60 vCPUs (AMD EPYC).", "r²SCAN+rVV10 single points on the whole and its two parts in our DFT code (52 atoms): 284 s on 60 vCPUs (Intel Xeon)."]}